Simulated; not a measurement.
{"formula": "S2I2O11", "space_group": "Pna2_1", "property": "orbital make-up of the electronic states", "method": {"name": "r²SCAN+rVV10, with Löwdin's projections of the states", "program": "our DFT code", "known_error": "In our tests on 61 crystals, our DFT code and VASP agreed within 0.05 eV on a centre and 1 point on a share nine times in ten, but another choice of orbitals often changes a share by 10 to 60% of itself, and typically moves a centre by 0.1 eV, or by 0.3 for an early metal's d and 0.7 for a metal's p."}, "notes": ["Our DFT code projects the states on free atoms' orbitals, made orthogonal by Löwdin's method, and our own script averages over energy, so counts and shares are approximate.", "A shell's centre is the mean energy of the middle 80% of its filled states, over all its element's atoms, and its marks are the means around their 10% and 90% points. Its count includes its share of the bonds, so a formally empty shell has one too.", "Energies are from the valence-band top, and states are counted down to −12 eV. A shell may have gaps between its marks, so its centre is a mean and needn't be a level. Weight in a distant band can pull a mark far out, and the centre too.", "The shares of the highest filled and the lowest empty state are means over any states that are degenerate with them. Those within 0.3 eV can differ, since a flatter band nearby can outweigh that state.", "The rest of the states lies in shells that aren't named, such as most elements' outer s, or in no orbital, as between the atoms.", "These states are calculated without spin–orbit coupling, which would split I 5p.", "The remaining notes are on the crystal's structure and ground state.", "A real form can lie above another if it is made at high pressure or temperature. DFT can also misrank two forms, as r²SCAN puts rutile above anatase, and hcp Co above bcc.", "The gap in r²SCAN+rVV10 is typically 20 to 30% too narrow, by our tests.", "With spin–orbit coupling a gap in r²SCAN+rVV10 is usually too narrow, so it needn't be nearer the real one than the gap without."], "caution": "Some of these results are doubtful; see the notes after them.", "structure": {"cell": {"a": 18.179, "b": 4.514, "c": 10.441}, "sites": [["S", "4a", 0.0981, 0.0293, 0], ["S", "4a", 0.153, 0.0141, 0.2526], ["I", "4a", 0.0474, 0.7747, 0.6901], ["I", "4a", 0.1985, 0.6884, 0.5638], ["O", "4a", 0.0458, 0.1637, 0.6893], ["O", "4a", 0.0497, 0.2613, 0.0537], ["O", "4a", 0.0584, 0.8084, 0.9271], ["O", "4a", 0.0901, 0.1512, 0.3102], ["O", "4a", 0.0915, 0.7134, 0.5231], ["O", "4a", 0.1241, 0.8353, 0.1245], ["O", "4a", 0.154, 0.7239, 0.7314], ["O", "4a", 0.1624, 0.1553, 0.9424], ["O", "4a", 0.1889, 0.7802, 0.3227], ["O", "4a", 0.2047, 0.2366, 0.2009], ["O", "4a", 0.2059, 0.302, 0.5493]], "relaxed_in": "r²SCAN+rVV10", "starting_structure": "a calculated one from the Materials Project"}, "values": {"filled_shells": {"S 3p": {"electrons_per_atom": 1.3, "centre_eV": -6.18, "lower_mark_eV": -10.5, "upper_mark_eV": -2.9}, "I 5p": {"electrons_per_atom": 2.2, "centre_eV": -5.09, "lower_mark_eV": -8.4, "upper_mark_eV": -1.8}, "O 2p": {"electrons_per_atom": 4.8, "centre_eV": -2.58, "lower_mark_eV": -6.6, "upper_mark_eV": -0.5}}, "shares_within_0.3_eV_of_the_valence_band_top_percent": {"O 2p": 95, "I 5p": 2, "the rest": 3}, "shares_within_0.3_eV_of_the_conduction_band_bottom_percent": {"I 5p": 53, "O 2p": 30, "S 3p": 2, "the rest": 15}, "shares_of_the_highest_filled_state_percent": {"O 2p": 94, "I 5p": 2, "the rest": 4}, "shares_of_the_lowest_empty_state_percent": {"I 5p": 53, "O 2p": 28, "S 3p": 3, "the rest": 15}}, "ground_state": {"method": "r²SCAN+rVV10", "program": "our DFT code", "energy_above_hull_meV_per_atom": 8, "magnetic_order": "none"}, "notes_on_the_results": {"notes": ["What a shell has below the lowest energy that is counted, as in the 2s bands of N, O and F, is left out, so its count can be short. That limit may run through a band here, so the marks and centres of S 3p may depend on it.", "The remaining notes are on the crystal's structure and ground state.", "The crystal lies 8 meV per atom above another structure of this formula, one from the Materials Project in space group P2_1/c, whose strongest bonds, judged by their lengths, form chains.", "The ground state's band edges weren't searched for again with spin–orbit coupling, so its gap with that may be too wide."]}, "run_times": {"this_property": ["Our DFT code, r²SCAN+rVV10 single point with density of states (60 atoms, 54 k-points, 216-point k-mesh for the density of states): 6.3 min on 16 vCPUs (AMD EPYC)."]}}